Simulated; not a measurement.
{"formula": "Ag2ThF6", "space_group": "Immm", "property": "electric field gradients and quadrupole couplings", "method": {"name": "r²SCAN", "program": "dft", "known_error": "In our tests on 74 crystals, 83 quadrupole couplings of various elements lay typically 10% from the measured ones, and within 25% four times in five, though small ones can be far off."}, "notes": ["The gradients are for atoms at rest. Vzz is the tensor's principal value of largest size. A coupling is the size of eQVzz/h, for the isotope's tabulated quadrupole moment Q (Stone, IAEA, INDC(NDS)-0833, 2021). A site's number counts its element's sites in the structure's order.", "Spin–orbit coupling is left out, which can move the gradients at and beside Th. In our tests it moved some heavy elements' by next to nothing, and Bi's in Bi₂Se₃ by over half.", "We haven't compared a gradient at Th with measurement, so the known error doesn't cover it.", "The remaining notes are on the crystal's structure and ground state.", "r²SCAN puts Cu's and Ag's filled d levels too high, so such a compound's gap is typically 1 to 2 eV too narrow, and can close."], "caution": "Some of these results are doubtful; see the notes after them.", "structure": {"cell": {"a": 4.082, "b": 5.708, "c": 12.14}, "sites": [["Ag", "4i", 0, 0, 0.3232], ["Th", "2a", 0, 0, 0], ["F", "4h", 0, 0.2788, 0.5], ["F", "8l", 0, 0.242, 0.1494]], "relaxed_in": "r²SCAN", "starting_structure": "a calculated one from the Alexandria database"}, "values": {"sites": {"Ag": {"Vzz_1e21_V_per_m2": -1.17, "asymmetry": 0.69}, "Th": {"Vzz_1e21_V_per_m2": -18.9, "asymmetry": 0.89, "Vzz_axis": "along c", "isotope": "229Th", "quadrupole_coupling_size_MHz": 1421, "highest_NQR_line_MHz": 382}, "F1": {"Vzz_1e21_V_per_m2": 2.23, "asymmetry": 0.59}, "F2": {"Vzz_1e21_V_per_m2": 1.3, "asymmetry": 0.38}}}, "ground_state": {"method": "r²SCAN", "program": "dft", "energy_above_hull_meV_per_atom": 37, "magnetic_order": "none"}, "notes_on_the_results": {"notes": ["Where the asymmetry is near 1, Vzz's sign and axis say little."]}, "run_times": {"this_property": ["r²SCAN single point with electric field gradients (9 atoms, 243 k-points): 18 s on 4 vCPUs (Intel Xeon)."]}}